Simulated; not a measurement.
{"formula": "CuInSiTe4", "space_group": "I-4", "property": "Seebeck coefficient against doping and temperature", "of": {"carriers": "holes"}, "method": {"name": "Boltzmann equation at a constant relaxation time, on HSE06's bands with spin–orbit coupling, as our own script fitted them to its levels and r²SCAN's", "program": "The DFT code and BoltzTraP2 26.3.1", "known_error": "In our only tests with gaps over 1 eV in r²SCAN, on three oxides and TiCoSb, whose gaps reach 2.2 eV, it fell short of all 14 measured coefficients, typically by a third."}, "notes": ["BoltzTraP2 interpolated the bands from 299 k-points that symmetry leaves distinct, and misses further points near the edges by about 2 meV.", "Each mass is that of one parabolic band with as many holes and the same conductivity or Seebeck coefficient.", "The values without an axis are for grains of all orientations side by side.", "While one sign of carrier conducts, the coefficient depends on how the relaxation time changes with energy, and not on its length. The second set of values has scattering in proportion to the density of states, which in doped crystals missed measurements by more, nearly always falling short, and sometimes had the wrong sign.", "Doping only moves the Fermi level in the static crystal's bands, which is crude at 10²¹ per cm³. Phonon drag and polarons are left out, and whether the crystal can be so doped or so heated isn't calculated.", "The remaining notes are on the crystal's structure and ground state.", "r²SCAN+rVV10 puts Cu's and Ag's filled d levels too high, so such a compound's gap is typically 0.6 to 1.1 eV too narrow, and can close.", "With spin–orbit coupling a gap in r²SCAN+rVV10 is usually too narrow, so it needn't be nearer the real one than the gap without."], "caution": "Some of these results are doubtful; see the notes after them.", "structure": {"cell": {"a": 6.192, "c": 11.266}, "sites": [["Cu", "2a", 0, 0, 0], ["In", "2b", 0, 0, 0.5], ["Si", "2c", 0, 0.5, 0.25], ["Te", "8g", 0.2335, 0.2324, 0.1383]], "relaxed_in": "r²SCAN+rVV10", "starting_structure": "a calculated one, made by putting other elements into a structure from the Materials Project or the Crystallography Open Database and relaxing it with the learned potential PET-OMat"}, "values": {"net_doping_per_cm3": [1e+18, 1e+19, 1e+20, 1e+21], "seebeck_coefficient_microvolt_per_K": {"300 K": [368, 199, 116, 50], "600 K": [553, 363, 209, 94], "900 K": [654, 458, 276, 126]}, "seebeck_coefficient_with_scattering_by_density_of_states_microvolt_per_K": {"300 K": [266, 91, 20, 15], "600 K": [401, 210, 72, 26], "900 K": [496, 301, 133, 42]}, "seebeck_coefficient_by_axis_microvolt_per_K": {"a": {"300 K": [359, 189, 112, 49], "600 K": [544, 354, 205, 90], "900 K": [647, 451, 271, 120]}, "c": {"300 K": [398, 227, 124, 52], "600 K": [575, 383, 218, 102], "900 K": [670, 474, 288, 139]}}, "conductivity_over_relaxation_time_1e18_per_ohm_m_s": {"300 K": [0.064, 0.55, 3.7, 32], "600 K": [0.042, 0.41, 3.6, 30], "900 K": [0.034, 0.34, 3.2, 27]}, "conductivity_over_relaxation_time_by_axis_1e18_per_ohm_m_s": {"a": {"300 K": [0.073, 0.62, 3.8, 32], "600 K": [0.045, 0.43, 3.7, 30], "900 K": [0.035, 0.35, 3.3, 26]}, "c": {"300 K": [0.044, 0.42, 3.5, 31], "600 K": [0.036, 0.36, 3.4, 30], "900 K": [0.032, 0.32, 3.1, 28]}}, "undoped_seebeck_coefficient_microvolt_per_K": {"900 K": -115}, "undoped_seebeck_coefficient_with_scattering_by_density_of_states_microvolt_per_K": {"900 K": 324}, "undoped_seebeck_coefficient_by_axis_microvolt_per_K": {"a": {"900 K": -199}, "c": {"900 K": 127}}, "undoped_conductivity_over_relaxation_time_1e18_per_ohm_m_s": {"900 K": 0.00061}, "undoped_conductivity_over_relaxation_time_by_axis_1e18_per_ohm_m_s": {"a": {"900 K": 0.00068}, "c": {"900 K": 0.00047}}, "undoped_carriers_of_each_sign_per_cm3": {"900 K": 8000000000000000.0}, "fermi_level_below_the_valence_band_top_eV": {"300 K": [-0.04, 0.03, 0.13, 0.33], "600 K": [-0.17, -0.05, 0.09, 0.31], "900 K": [-0.34, -0.16, 0.03, 0.28]}, "conductivity_mass_in_electron_masses": {"300 K": [0.44, 0.51, 0.75, 0.89], "600 K": [0.67, 0.69, 0.79, 0.95], "900 K": [0.82, 0.83, 0.87, 1.1]}, "seebeck_mass_in_electron_masses": {"300 K": [0.38, 0.44, 0.93, 1.7], "600 K": [0.79, 0.84, 1.1, 1.7], "900 K": [1.2, 1.2, 1.3, 1.6]}, "highest_power_factor_over_relaxation_time_1e10_W_per_m_K2_s": {"300 K": 7.9, "600 K": 26, "900 K": 43}, "doping_at_that_power_factor_per_cm3": {"300 K": 7e+20, "600 K": 8e+20, "900 K": 8e+20}, "seebeck_coefficient_at_that_power_factor_microvolt_per_K": {"300 K": 60, "600 K": 102, "900 K": 140}, "with_a_coefficient_of_at_least_100_microvolt_per_K": {"highest_power_factor_over_relaxation_time_1e10_W_per_m_K2_s": {"300 K": 6.4}, "doping_at_that_power_factor_per_cm3": {"300 K": 2e+20}, "seebeck_coefficient_at_that_power_factor_microvolt_per_K": {"300 K": 101}}, "gap_of_these_bands_eV": 1.51}, "ground_state": {"method": "r²SCAN+rVV10", "program": "dft", "energy_above_hull_meV_per_atom": 18, "magnetic_order": "none"}, "notes_on_the_results": {"notes": ["The bands are r²SCAN's, corrected by a fit to HSE06's own levels at 46 k-points. Near the edges the fit misses a point that is left out of it by about 6 meV, on average.", "The bands have a gap of 1.51 eV, against a gap of 1.06 eV in r²SCAN with spin–orbit coupling.", "Within 0.3 eV of their top, the valence bands have maxima at Γ (one valley) and at Γ (one valley, 0.14 eV lower).", "The undoped values hang on the gap, and the coefficient above all on the assumption that electrons and holes have the same relaxation time. At 900 K the two sets disagree even in its sign, so the bands alone don't settle it. At 900 K they hold only for a perfect crystal, since a real one's defects can outnumber so few carriers. At 300 and 600 K the gap is too wide for the sums to give them.", "The highest power factor is sought among the dopings of 10¹⁷ to 10²¹ per cm³ that give the coefficient the carriers' own sign, and leave the Fermi level within 0.5 eV of the gap. At 300 K its coefficient is under 100 μV/K in size, so the carriers' own conduction of heat would leave a poor thermoelectric."]}, "run_times": {"this_property": ["r²SCAN single point, 2 runs (7 atoms): 12 s (4×4×4 k-mesh) and 17 s (200 k-points) on 4 vCPUs (AMD EPYC).", "r²SCAN single point with band energies, 3 runs (7 atoms, 4×4×4 k-mesh): from 11 s (bands at 6 k-points) to 23 s (bands at 62 k-points) on 4 vCPUs (AMD EPYC), summing to 47 s.", "r²SCAN+SOC single point with band energies, 5 runs (7 atoms, 4×4×4 k-mesh): from 13 s (bands at 34 k-points) to 57 s (bands at 75 k-points) on 16 vCPUs, summing to 2.8 min.", "r²SCAN+SOC single point with band energies, 4 runs (7 atoms, 4×4×4 k-mesh): from 27 s (bands at 3 k-points) to 49 s (bands at 7 k-points) on 4 vCPUs (Intel Xeon), summing to 2.3 min.", "Gaussian-process model of a hybrid's correction to the bands, 3 runs: 2 s each on 4 vCPUs (Intel Xeon), summing to 6 s.", "HSE06+SOC single point with band energies, 2 runs (7 atoms, 16 k-points, light settings): 1.7 min (bands at 23 k-points) and 3.3 min (bands at 18 k-points) on 16 vCPUs.", "BoltzTraP2, band interpolation and Boltzmann transport (7 atoms, 14 bands, 299 irreducible k-points): 13 s on 4 vCPUs (Intel Xeon).", "BoltzTraP2, band interpolation and search for valleys (7 atoms, 14 bands, 299 irreducible k-points): 11 s on 4 vCPUs (Intel Xeon).", "Together these used 2.3 vCPU-hours."]}}